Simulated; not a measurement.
{"material": "amorphous B₀.₇Si₀.₃O₁.₆₅ on GaN", "family": "amorphous insulators on GaN and silicon carbide", "design": {"channel": "GaN", "host": "B", "guest": "Si", "share": 0.3, "nitrogen": 0}, "what": "one periodic stack of amorphous B₀.₇Si₀.₃O₁.₆₅ and GaN(0001), with two interfaces", "formula": "Ga120B34H18N120O90Si15", "method": "Quenched from the melt with the learned potential PET-MAD, and partly relaxed in r²SCAN with the channel's inner planes held. The barriers use this stack's line-up, HSE06 edges for the channel, and dielectric-dependent PBE0 edges for the vibrating glass. The channel is two mirrored halves, whose backs are capped with hydrogen and face each other across a gap.", "check_against_measurements": {"summary": "Barriers for holes were compared with 18 photoemission values from three groups, mostly of simple oxides on GaN. A change of insulator within one group's values was 0.63 eV off, against 1.03 eV for predicting no change, but among the metal oxides alone it was hardly better than predicting no change. Barriers for electrons failed the same check (1.6 eV off, no better than no change), and oxynitrides, the interface's own dipole and the other properties are unchecked.", "properties": {"barrier for holes": {"bar": "missed, with an error in a change of 0.63 eV, where 0.5 was allowed and predicting no change gives 1.03", "least_change_taken_as_resolved": "0.65 eV"}}, "failed": {"barrier for electrons": "an error in a change of 1.63 eV, against a bar of 0.50 and 1.60 for predicting no change"}}, "known_limit": "Against 12 measured cases on GaN and SiC, ten of this method's conduction edges were within about 0.8 eV, as often high as low. MgO's was about 3 eV too low, and that of an oxide of Al and Ti 1.5 eV too high. So a change in the barrier for electrons between insulators was no better than predicting none.", "caveats": ["By our own rule, a cell is partly crystallised if its cations' strongest Bragg peak is over half a perfect crystal's. Glassy ones have 0.15 to 0.4 of it, and some lie between.", "The hybrid's gaps of these glasses can miss those of real films by about 2 eV either way. Silica's is 9.9 eV against a measured 8.9 (Afanas'ev and Stesmans, 2000), and MgO's barriers on GaN are 2.3 eV for holes and 0.1 for electrons, against a measured 1.2 and 2.8 (Supardan and colleagues, 2019)."], "quench_ps": 13.8, "partly_crystallised": false, "strongest_bragg_peak_of_the_cations": 0.194, "barriers_ev": {"electrons": 4.761, "holes": 2.292}, "r2scan_gap_at_one_k_point_ev": 1.877, "largest_force_left_ev_angstrom": 0.158, "structure_from_learned_potential": {"lattice_angstrom": [[9.567, 5.524, 0.0], [-9.567, 5.524, 0.0], [0.0, 0.0, 48.806]], "sites_fractional": [["Ga", 0.9995, 0.5037, 0.5751], ["Ga", 0.1648, 0.8325, 0.5749], ["Ga", 0.9979, 0.9975, 0.5731], ["Ga", 0.1606, 0.336, 0.5745], ["Ga", 0.3351, 0.6684, 0.5678], ["Ga", 0.326, 0.1643, 0.5764], ["Ga", 0.4977, 0.4981, 0.574], ["Ga", 0.6661, 0.8317, 0.5741], ["Ga", 0.4904, 0.9927, 0.5735], ["Ga", 0.6592, 0.3246, 0.5761], ["Ga", 0.8231, 0.6576, 0.5761], ["Ga", 0.8363, 0.1679, 0.5752], ["N", 0.1688, 0.67, 0.561], ["N", 0.3276, 0.0006, 0.561], ["N", 0.1627, 0.1686, 0.5618], ["N", 0.3305, 0.4985, 0.5614], ["N", 0.5021, 0.8328, 0.5599], ["N", 0.4944, 0.3274, 0.5625], ["N", 0.6636, 0.6652, 0.5609], ["N", 0.8329, 0.9992, 0.5615], ["N", 0.6632, 0.1592, 0.563], ["N", 0.8261, 0.4925, 0.5625], ["N", 0.9943, 0.8251, 0.5627], ["N", 0.9959, 0.3381, 0.5608], ["Ga", 0.1655, 0.6672, 0.5207], ["Ga", 0.3324, 0.0006, 0.5215], ["Ga", 0.1669, 0.1671, 0.5218], ["Ga", 0.3331, 0.4982, 0.5209], ["Ga", 0.502, 0.8347, 0.5203], ["Ga", 0.4993, 0.3316, 0.5222], ["Ga", 0.6668, 0.6667, 0.5215], ["Ga", 0.8334, 0.0002, 0.5216], ["Ga", 0.6669, 0.1662, 0.5223], ["Ga", 0.8319, 0.4987, 0.5223], ["Ga", 0.9988, 0.8314, 0.522], ["Ga", 0.9992, 0.3341, 0.5215], ["N", 0.0, 0.5, 0.5086], ["N", 0.1667, 0.8333, 0.5086], ["N", 0.0, 0.0, 0.5086], ["N", 0.1667, 0.3333, 0.5086], ["N", 0.3333, 0.6667, 0.5086], ["N", 0.3333, 0.1667, 0.5086], ["N", 0.5, 0.5, 0.5086], ["N", 0.6667, 0.8333, 0.5086], ["N", 0.5, 0.0, 0.5086], ["N", 0.6667, 0.3333, 0.5086], ["N", 0.8333, 0.6667, 0.5086], ["N", 0.8333, 0.1667, 0.5086], ["Ga", 0.0, 0.5, 0.4685], ["Ga", 0.1667, 0.8333, 0.4685], ["Ga", 0.0, 0.0, 0.4685], ["Ga", 0.1667, 0.3333, 0.4685], ["Ga", 0.3333, 0.6667, 0.4685], ["Ga", 0.3333, 0.1667, 0.4685], ["Ga", 0.5, 0.5, 0.4685], ["Ga", 0.6667, 0.8333, 0.4685], ["Ga", 0.5, 0.0, 0.4685], ["Ga", 0.6667, 0.3333, 0.4685], ["Ga", 0.8333, 0.6667, 0.4685], ["Ga", 0.8333, 0.1667, 0.4685], ["N", 0.1667, 0.6667, 0.4553], ["N", 0.3333, 1.0, 0.4553], ["N", 0.1667, 0.1667, 0.4553], ["N", 0.3333, 0.5, 0.4553], ["N", 0.5, 0.8333, 0.4553], ["N", 0.5, 0.3333, 0.4553], ["N", 0.6667, 0.6667, 0.4553], ["N", 0.8333, 1.0, 0.4553], ["N", 0.6667, 0.1667, 0.4553], ["N", 0.8333, 0.5, 0.4553], ["N", 0.0, 0.8333, 0.4553], ["N", 1.0, 0.3333, 0.4553], ["Ga", 0.1667, 0.6667, 0.4152], ["Ga", 0.3333, 1.0, 0.4152], ["Ga", 0.1667, 0.1667, 0.4152], ["Ga", 0.3333, 0.5, 0.4152], ["Ga", 0.5, 0.8333, 0.4152], ["Ga", 0.5, 0.3333, 0.4152], ["Ga", 0.6667, 0.6667, 0.4152], ["Ga", 0.8333, 1.0, 0.4152], ["Ga", 0.6667, 0.1667, 0.4152], ["Ga", 0.8333, 0.5, 0.4152], ["Ga", 0.0, 0.8333, 0.4152], ["Ga", 1.0, 0.3333, 0.4152], ["N", 0.0, 0.5, 0.4021], ["N", 0.1667, 0.8333, 0.4021], ["N", 0.0, 0.0, 0.4021], ["N", 0.1667, 0.3333, 0.4021], ["N", 0.3333, 0.6667, 0.4021], ["N", 0.3333, 0.1667, 0.4021], ["N", 0.5, 0.5, 0.4021], ["N", 0.6667, 0.8333, 0.4021], ["N", 0.5, 0.0, 0.4021], ["N", 0.6667, 0.3333, 0.4021], ["N", 0.8333, 0.6667, 0.4021], ["N", 0.8333, 0.1667, 0.4021], ["Ga", 0.0, 0.5, 0.362], ["Ga", 0.1667, 0.8333, 0.362], ["Ga", 0.0, 0.0, 0.362], ["Ga", 0.1667, 0.3333, 0.362], ["Ga", 0.3333, 0.6667, 0.362], ["Ga", 0.3333, 0.1667, 0.362], ["Ga", 0.5, 0.5, 0.362], ["Ga", 0.6667, 0.8333, 0.362], ["Ga", 0.5, 0.0, 0.362], ["Ga", 0.6667, 0.3333, 0.362], ["Ga", 0.8333, 0.6667, 0.362], ["Ga", 0.8333, 0.1667, 0.362], ["N", 0.1667, 0.6667, 0.3489], ["N", 0.3333, 1.0, 0.3489], ["N", 0.1667, 0.1667, 0.3489], ["N", 0.3333, 0.5, 0.3489], ["N", 0.5, 0.8333, 0.3489], ["N", 0.5, 0.3333, 0.3489], ["N", 0.6667, 0.6667, 0.3489], ["N", 0.8333, 1.0, 0.3489], ["N", 0.6667, 0.1667, 0.3489], ["N", 0.8333, 0.5, 0.3489], ["N", 0.0, 0.8333, 0.3489], ["N", 1.0, 0.3333, 0.3489], ["H", 0.3333, 1.0, 0.328], ["H", 0.1667, 0.1667, 0.328], ["H", 0.3333, 0.5, 0.328], ["H", 0.5, 0.8333, 0.328], ["H", 0.6667, 0.6667, 0.328], ["H", 0.6667, 0.1667, 0.328], ["H", 0.8333, 0.5, 0.328], ["H", 0.0, 0.8333, 0.328], ["H", 1.0, 0.3333, 0.328], ["Ga", 0.0013, 0.4965, 0.0069], ["Ga", 0.1685, 0.83, 0.0003], ["Ga", 0.0065, 0.0038, 0.9982], ["Ga", 0.1712, 0.3446, 0.9985], ["Ga", 0.3412, 0.6672, 0.9999], ["Ga", 0.3323, 0.1614, 0.9998], ["Ga", 0.5052, 0.5014, 0.9981], ["Ga", 0.6727, 0.83, 0.9992], ["Ga", 0.5004, 0.9991, 0.9995], ["Ga", 0.668, 0.3296, 0.0029], ["Ga", 0.8395, 0.6601, 0.0018], ["Ga", 0.8344, 0.1619, 0.9986], ["N", 0.1693, 0.6641, 0.014], ["N", 0.3317, 0.9967, 0.0135], ["N", 0.1713, 0.1744, 0.0117], ["N", 0.341, 0.5015, 0.0134], ["N", 0.5058, 0.8348, 0.0123], ["N", 0.498, 0.3298, 0.0121], ["N", 0.6736, 0.6623, 0.0132], ["N", 0.8383, 0.9978, 0.0123], ["N", 0.6689, 0.1624, 0.0132], ["N", 0.8353, 0.4967, 0.0159], ["N", 0.001, 0.8329, 0.0122], ["N", 0.9984, 0.3283, 0.0138], ["Ga", 0.1687, 0.6678, 0.054], ["Ga", 0.3336, 0.0, 0.0532], ["Ga", 0.1674, 0.1682, 0.0524], ["Ga", 0.3345, 0.4999, 0.0529], ["Ga", 0.5011, 0.8337, 0.0526], ["Ga", 0.4986, 0.3333, 0.0527], ["Ga", 0.6668, 0.6659, 0.053], ["Ga", 0.8341, 0.9994, 0.0524], ["Ga", 0.6673, 0.1652, 0.0531], ["Ga", 0.8327, 0.4999, 0.0552], ["Ga", 0.0001, 0.8341, 0.0529], ["Ga", 0.9996, 0.3305, 0.0538], ["N", 0.0, 0.5, 0.0663], ["N", 0.1667, 0.8333, 0.0663], ["N", 0.0, 0.0, 0.0663], ["N", 0.1667, 0.3333, 0.0663], ["N", 0.3333, 0.6667, 0.0663], ["N", 0.3333, 0.1667, 0.0663], ["N", 0.5, 0.5, 0.0663], ["N", 0.6667, 0.8333, 0.0663], ["N", 0.5, 0.0, 0.0663], ["N", 0.6667, 0.3333, 0.0663], ["N", 0.8333, 0.6667, 0.0663], ["N", 0.8333, 0.1667, 0.0663], ["Ga", 0.0, 0.5, 0.1064], ["Ga", 0.1667, 0.8333, 0.1064], ["Ga", 0.0, 0.0, 0.1064], ["Ga", 0.1667, 0.3333, 0.1064], ["Ga", 0.3333, 0.6667, 0.1064], ["Ga", 0.3333, 0.1667, 0.1064], ["Ga", 0.5, 0.5, 0.1064], ["Ga", 0.6667, 0.8333, 0.1064], ["Ga", 0.5, 0.0, 0.1064], ["Ga", 0.6667, 0.3333, 0.1064], ["Ga", 0.8333, 0.6667, 0.1064], ["Ga", 0.8333, 0.1667, 0.1064], ["N", 0.1667, 0.6667, 0.1195], ["N", 0.3333, 1.0, 0.1195], ["N", 0.1667, 0.1667, 0.1195], ["N", 0.3333, 0.5, 0.1195], ["N", 0.5, 0.8333, 0.1195], ["N", 0.5, 0.3333, 0.1195], ["N", 0.6667, 0.6667, 0.1195], ["N", 0.8333, 1.0, 0.1195], ["N", 0.6667, 0.1667, 0.1195], ["N", 0.8333, 0.5, 0.1195], ["N", 0.0, 0.8333, 0.1195], ["N", 1.0, 0.3333, 0.1195], ["Ga", 0.1667, 0.6667, 0.1596], ["Ga", 0.3333, 1.0, 0.1596], ["Ga", 0.1667, 0.1667, 0.1596], ["Ga", 0.3333, 0.5, 0.1596], ["Ga", 0.5, 0.8333, 0.1596], ["Ga", 0.5, 0.3333, 0.1596], ["Ga", 0.6667, 0.6667, 0.1596], ["Ga", 0.8333, 1.0, 0.1596], ["Ga", 0.6667, 0.1667, 0.1596], ["Ga", 0.8333, 0.5, 0.1596], ["Ga", 0.0, 0.8333, 0.1596], ["Ga", 1.0, 0.3333, 0.1596], ["N", 0.0, 0.5, 0.1728], ["N", 0.1667, 0.8333, 0.1728], ["N", 0.0, 0.0, 0.1728], ["N", 0.1667, 0.3333, 0.1728], ["N", 0.3333, 0.6667, 0.1728], ["N", 0.3333, 0.1667, 0.1728], ["N", 0.5, 0.5, 0.1728], ["N", 0.6667, 0.8333, 0.1728], ["N", 0.5, 0.0, 0.1728], ["N", 0.6667, 0.3333, 0.1728], ["N", 0.8333, 0.6667, 0.1728], ["N", 0.8333, 0.1667, 0.1728], ["Ga", 0.0, 0.5, 0.2129], ["Ga", 0.1667, 0.8333, 0.2129], ["Ga", 0.0, 0.0, 0.2129], ["Ga", 0.1667, 0.3333, 0.2129], ["Ga", 0.3333, 0.6667, 0.2129], ["Ga", 0.3333, 0.1667, 0.2129], ["Ga", 0.5, 0.5, 0.2129], ["Ga", 0.6667, 0.8333, 0.2129], ["Ga", 0.5, 0.0, 0.2129], ["Ga", 0.6667, 0.3333, 0.2129], ["Ga", 0.8333, 0.6667, 0.2129], ["Ga", 0.8333, 0.1667, 0.2129], ["N", 0.1667, 0.6667, 0.226], ["N", 0.3333, 1.0, 0.226], ["N", 0.1667, 0.1667, 0.226], ["N", 0.3333, 0.5, 0.226], ["N", 0.5, 0.8333, 0.226], ["N", 0.5, 0.3333, 0.226], ["N", 0.6667, 0.6667, 0.226], ["N", 0.8333, 1.0, 0.226], ["N", 0.6667, 0.1667, 0.226], ["N", 0.8333, 0.5, 0.226], ["N", 0.0, 0.8333, 0.226], ["N", 1.0, 0.3333, 0.226], ["H", 0.3333, 1.0, 0.2469], ["H", 0.1667, 0.1667, 0.2469], ["H", 0.3333, 0.5, 0.2469], ["H", 0.5, 0.8333, 0.2469], ["H", 0.6667, 0.6667, 0.2469], ["H", 0.6667, 0.1667, 0.2469], ["H", 0.8333, 0.5, 0.2469], ["H", 0.0, 0.8333, 0.2469], ["H", 1.0, 0.3333, 0.2469], ["Si", 0.6846, 0.2783, 0.911], ["B", 0.631, 0.1393, 0.6788], ["O", 0.1592, 0.774, 0.8004], ["Si", 0.6291, 0.553, 0.6297], ["O", 0.57, 0.4958, 0.8165], ["O", 0.2573, 0.8719, 0.7244], ["B", 0.3212, 0.8131, 0.7374], ["B", 0.1364, 0.9432, 0.679], ["O", 0.9255, 0.2401, 0.724], ["O", 0.0573, 0.0376, 0.9618], ["O", 0.4269, 0.1234, 0.725], ["O", 0.1888, 0.218, 0.7661], ["O", 0.9155, 0.3226, 0.6802], ["O", 0.42, 0.9083, 0.6068], ["B", 0.8164, 0.9242, 0.8955], ["O", 0.8508, 0.154, 0.9622], ["B", 0.3156, 0.8793, 0.6242], ["Si", 0.6177, 0.6712, 0.9435], ["O", 0.4821, 0.0187, 0.9632], ["O", 0.5394, 0.6959, 0.9174], ["O", 0.8787, 0.539, 0.7434], ["B", 0.1922, 0.537, 0.9563], ["B", 0.9376, 0.5585, 0.7182], ["O", 0.1922, 0.8816, 0.6149], ["O", 0.1542, 0.4043, 0.9644], ["O", 0.3493, 0.3992, 0.7938], ["O", 0.4821, 0.1785, 0.7787], ["O", 0.7865, 0.4359, 0.9236], ["O", 0.744, 0.659, 0.9281], ["O", 0.2759, 0.0159, 0.8118], ["O", 0.3393, 0.7147, 0.7966], ["O", 0.8908, 0.5856, 0.9632], ["O", 0.058, 0.5569, 0.7147], ["O", 0.0237, 0.978, 0.6111], ["B", 0.1562, 0.8957, 0.8046], ["O", 0.8114, 0.6138, 0.8775], ["B", 0.0191, 0.2426, 0.6219], ["O", 0.7737, 0.6197, 0.6122], ["O", 0.2472, 0.7164, 0.8399], ["O", 0.8376, 0.9225, 0.8038], ["B", 0.754, 0.4447, 0.755], ["O", 0.4274, 0.0246, 0.8742], ["B", 0.1761, 0.1035, 0.9478], ["O", 0.0347, 0.5987, 0.608], ["Si", 0.4434, 0.0915, 0.8065], ["O", 0.6901, 0.3555, 0.9666], ["O", 0.7092, 0.1396, 0.6998], ["Si", 0.0461, 0.6751, 0.9453], ["B", 0.2826, 0.0155, 0.7209], ["O", 0.6826, 0.807, 0.963], ["O", 0.6219, 0.4232, 0.6479], ["O", 0.3143, 0.6529, 0.9633], ["O", 0.6297, 0.6648, 0.6514], ["O", 0.6602, 0.8418, 0.6108], ["B", 0.1635, 0.7268, 0.8594], ["O", 0.6556, 0.3407, 0.7391], ["O", 0.5282, 0.5291, 0.9612], ["B", 0.8504, 0.2336, 0.7023], ["B", 0.1735, 0.0033, 0.6215], ["B", 0.4273, 0.435, 0.817], ["O", 0.7308, 0.4495, 0.7822], ["O", 0.4368, 0.4837, 0.8932], ["B", 0.9772, 0.5709, 0.6331], ["O", 0.1451, 0.8063, 0.9637], ["O", 0.6187, 0.8537, 0.783], ["Si", 0.8614, 0.1418, 0.9299], ["B", 0.1665, 0.5525, 0.727], ["O", 0.1911, 0.0407, 0.7389], ["B", 0.3257, 0.9313, 0.8914], ["B", 0.2473, 0.7332, 0.8123], ["Si", 0.8641, 0.7119, 0.9048], ["O", 0.5303, 0.207, 0.9248], ["O", 0.0025, 0.7178, 0.9173], ["O", 0.9013, 0.8662, 0.8947], ["B", 0.8432, 0.347, 0.6613], ["O", 0.5544, 0.8553, 0.6583], ["Si", 0.4921, 0.2402, 0.7483], ["O", 0.4923, 0.4946, 0.6108], ["B", 0.8815, 0.5971, 0.8561], ["B", 0.0696, 0.2893, 0.7248], ["B", 0.8975, 0.8413, 0.8016], ["Si", 0.4147, 0.0732, 0.9412], ["B", 0.1637, 0.1452, 0.7415], ["O", 0.6297, 0.2703, 0.6129], ["O", 0.437, 0.8875, 0.7537], ["O", 0.0017, 0.6741, 0.6512], ["O", 0.7455, 0.9208, 0.8721], ["Si", 0.5018, 0.1879, 0.8647], ["O", 0.8092, 0.5231, 0.8336], ["O", 0.4249, 0.3417, 0.7519], ["O", 0.2808, 0.6709, 0.7352], ["O", 0.1954, 0.1661, 0.9231], ["O", 0.3066, 0.1174, 0.9593], ["Si", 0.9829, 0.0165, 0.642], ["O", 0.5216, 0.1956, 0.8319], ["O", 0.1056, 0.1885, 0.7213], ["B", 0.3225, 0.3209, 0.7708], ["O", 0.8087, 0.9857, 0.9187], ["O", 0.7629, 0.1917, 0.9151], ["Si", 0.7278, 0.5403, 0.8078], ["O", 0.3559, 0.4087, 0.8411], ["O", 0.3272, 0.8425, 0.6503], ["O", 0.023, 0.6534, 0.8563], ["O", 0.5079, 0.0357, 0.6706], ["O", 0.6929, 0.2611, 0.6609], ["O", 0.2229, 0.8057, 0.8821], ["O", 0.2498, 0.029, 0.6919], ["O", 0.027, 0.8199, 0.688], ["Si", 0.3463, 0.3561, 0.8722], ["O", 0.1134, 0.9883, 0.652], ["Si", 0.4725, 0.8546, 0.7838], ["B", 0.4652, 0.9062, 0.6597], ["O", 0.5415, 0.6925, 0.8684], ["O", 0.8118, 0.701, 0.7982], ["B", 0.6962, 0.8694, 0.8059], ["O", 0.3188, 0.9574, 0.9187], ["O", 0.0916, 0.5566, 0.9424], ["O", 0.886, 0.1743, 0.6113], ["O", 0.4959, 0.9801, 0.8045], ["O", 0.1867, 0.2833, 0.8835], ["O", 0.8285, 0.921, 0.6533], ["B", 0.6384, 0.3208, 0.6376], ["B", 0.5061, 0.6256, 0.8931], ["B", 0.9692, 0.6882, 0.6776], ["O", 0.1655, 0.4269, 0.7285], ["O", 0.6268, 0.8306, 0.8302], ["O", 0.0184, 0.2321, 0.9175], ["O", 0.399, 0.2444, 0.8735], ["O", 0.0389, 0.9048, 0.8027], ["O", 0.2817, 0.1278, 0.6132], ["B", 0.641, 0.8163, 0.8575], ["O", 0.1332, 0.3524, 0.6107], ["O", 0.8925, 0.4318, 0.6399], ["Si", 0.6649, 0.8208, 0.6429], ["B", 0.1306, 0.226, 0.9084], ["B", 0.7843, 0.4569, 0.9511], ["O", 0.6549, 0.2826, 0.8786], ["O", 0.8819, 0.5784, 0.6943], ["O", 0.0379, 0.1796, 0.6453]]}, "structure_after_r2scan": {"lattice_angstrom": [[9.567, 5.524, 0.0], [-9.567, 5.524, 0.0], [0.0, 0.0, 48.806]], "sites_fractional": [["Ga", 0.0023, 0.5106, 0.5756], ["Ga", 0.1644, 0.8314, 0.5769], ["Ga", 0.0012, 0.0004, 0.5739], ["Ga", 0.1623, 0.3381, 0.5747], ["Ga", 0.3375, 0.6689, 0.568], ["Ga", 0.3298, 0.1675, 0.5761], ["Ga", 0.5009, 0.5005, 0.5746], ["Ga", 0.6692, 0.8351, 0.5749], ["Ga", 0.4943, 0.9987, 0.5737], ["Ga", 0.6641, 0.3291, 0.5761], ["Ga", 0.8258, 0.6614, 0.5764], ["Ga", 0.8381, 0.1716, 0.5757], ["N", 0.1725, 0.6728, 0.561], ["N", 0.3274, 0.0002, 0.5614], ["N", 0.1647, 0.1711, 0.5619], ["N", 0.3331, 0.4994, 0.5615], ["N", 0.5039, 0.8357, 0.5608], ["N", 0.4985, 0.3307, 0.5625], ["N", 0.6656, 0.6685, 0.5611], ["N", 0.8361, 0.0027, 0.562], ["N", 0.6664, 0.1634, 0.5627], ["N", 0.8294, 0.4972, 0.5624], ["N", 0.9975, 0.8287, 0.5632], ["N", 0.998, 0.3427, 0.5612], ["Ga", 0.1658, 0.6677, 0.5209], ["Ga", 0.3319, 0.0002, 0.5219], ["Ga", 0.1669, 0.1673, 0.5219], ["Ga", 0.3333, 0.4981, 0.521], ["Ga", 0.5025, 0.8353, 0.5208], ["Ga", 0.4998, 0.3321, 0.5223], ["Ga", 0.6671, 0.6672, 0.5218], ["Ga", 0.834, 0.0007, 0.522], ["Ga", 0.6674, 0.1668, 0.5223], ["Ga", 0.8322, 0.4993, 0.5224], ["Ga", 0.9994, 0.8319, 0.5225], ["Ga", 0.9993, 0.3347, 0.5218], ["N", 0.0, 0.5, 0.5086], ["N", 0.1667, 0.8333, 0.5086], ["N", 0.0, 0.0, 0.5086], ["N", 0.1667, 0.3333, 0.5086], ["N", 0.3333, 0.6667, 0.5086], ["N", 0.3333, 0.1667, 0.5086], ["N", 0.5, 0.5, 0.5086], ["N", 0.6667, 0.8333, 0.5086], ["N", 0.5, 0.0, 0.5086], ["N", 0.6667, 0.3333, 0.5086], ["N", 0.8333, 0.6667, 0.5086], ["N", 0.8333, 0.1667, 0.5086], ["Ga", 0.0, 0.5, 0.4685], ["Ga", 0.1667, 0.8333, 0.4685], ["Ga", 0.0, 0.0, 0.4685], ["Ga", 0.1667, 0.3333, 0.4685], ["Ga", 0.3333, 0.6667, 0.4685], ["Ga", 0.3333, 0.1667, 0.4685], ["Ga", 0.5, 0.5, 0.4685], ["Ga", 0.6667, 0.8333, 0.4685], ["Ga", 0.5, 0.0, 0.4685], ["Ga", 0.6667, 0.3333, 0.4685], ["Ga", 0.8333, 0.6667, 0.4685], ["Ga", 0.8333, 0.1667, 0.4685], ["N", 0.1667, 0.6667, 0.4553], ["N", 0.3333, 1.0, 0.4553], ["N", 0.1667, 0.1667, 0.4553], ["N", 0.3333, 0.5, 0.4553], ["N", 0.5, 0.8333, 0.4553], ["N", 0.5, 0.3333, 0.4553], ["N", 0.6667, 0.6667, 0.4553], ["N", 0.8333, 1.0, 0.4553], ["N", 0.6667, 0.1667, 0.4553], ["N", 0.8333, 0.5, 0.4553], ["N", 0.0, 0.8333, 0.4553], ["N", 1.0, 0.3333, 0.4553], ["Ga", 0.1667, 0.6667, 0.4152], ["Ga", 0.3333, 1.0, 0.4152], ["Ga", 0.1667, 0.1667, 0.4152], ["Ga", 0.3333, 0.5, 0.4152], ["Ga", 0.5, 0.8333, 0.4152], ["Ga", 0.5, 0.3333, 0.4152], ["Ga", 0.6667, 0.6667, 0.4152], ["Ga", 0.8333, 1.0, 0.4152], ["Ga", 0.6667, 0.1667, 0.4152], ["Ga", 0.8333, 0.5, 0.4152], ["Ga", 0.0, 0.8333, 0.4152], ["Ga", 1.0, 0.3333, 0.4152], ["N", 0.0, 0.5, 0.4021], ["N", 0.1667, 0.8333, 0.4021], ["N", 0.0, 0.0, 0.4021], ["N", 0.1667, 0.3333, 0.4021], ["N", 0.3333, 0.6667, 0.4021], ["N", 0.3333, 0.1667, 0.4021], ["N", 0.5, 0.5, 0.4021], ["N", 0.6667, 0.8333, 0.4021], ["N", 0.5, 0.0, 0.4021], ["N", 0.6667, 0.3333, 0.4021], ["N", 0.8333, 0.6667, 0.4021], ["N", 0.8333, 0.1667, 0.4021], ["Ga", 0.0, 0.5, 0.362], ["Ga", 0.1667, 0.8333, 0.362], ["Ga", 0.0, 0.0, 0.362], ["Ga", 0.1667, 0.3333, 0.362], ["Ga", 0.3333, 0.6667, 0.362], ["Ga", 0.3333, 0.1667, 0.362], ["Ga", 0.5, 0.5, 0.362], ["Ga", 0.6667, 0.8333, 0.362], ["Ga", 0.5, 0.0, 0.362], ["Ga", 0.6667, 0.3333, 0.362], ["Ga", 0.8333, 0.6667, 0.362], ["Ga", 0.8333, 0.1667, 0.362], ["N", 0.1667, 0.6667, 0.3489], ["N", 0.3333, 1.0, 0.3489], ["N", 0.1667, 0.1667, 0.3489], ["N", 0.3333, 0.5, 0.3489], ["N", 0.5, 0.8333, 0.3489], ["N", 0.5, 0.3333, 0.3489], ["N", 0.6667, 0.6667, 0.3489], ["N", 0.8333, 1.0, 0.3489], ["N", 0.6667, 0.1667, 0.3489], ["N", 0.8333, 0.5, 0.3489], ["N", 0.0, 0.8333, 0.3489], ["N", 1.0, 0.3333, 0.3489], ["H", 0.3333, 1.0, 0.328], ["H", 0.1667, 0.1667, 0.328], ["H", 0.3333, 0.5, 0.328], ["H", 0.5, 0.8333, 0.328], ["H", 0.6667, 0.6667, 0.328], ["H", 0.6667, 0.1667, 0.328], ["H", 0.8333, 0.5, 0.328], ["H", 0.0, 0.8333, 0.328], ["H", 1.0, 0.3333, 0.328], ["Ga", 0.0099, 0.4922, 0.0025], ["Ga", 0.1662, 0.8314, 0.0005], ["Ga", 0.0068, 0.0052, 0.9983], ["Ga", 0.1632, 0.347, 0.0009], ["Ga", 0.3394, 0.6704, 0.9992], ["Ga", 0.3321, 0.1636, 0.0002], ["Ga", 0.5023, 0.4997, 0.9977], ["Ga", 0.6706, 0.8278, 0.9985], ["Ga", 0.4991, 0.0004, 0.9998], ["Ga", 0.6696, 0.3347, 0.0019], ["Ga", 0.8411, 0.6593, 0.0006], ["Ga", 0.833, 0.1615, 0.9996], ["N", 0.1699, 0.6675, 0.0138], ["N", 0.3306, 0.9983, 0.0136], ["N", 0.171, 0.1768, 0.012], ["N", 0.3377, 0.503, 0.0128], ["N", 0.5058, 0.8359, 0.0121], ["N", 0.4976, 0.331, 0.0125], ["N", 0.6729, 0.6603, 0.0124], ["N", 0.8358, 0.9954, 0.012], ["N", 0.6677, 0.1657, 0.0127], ["N", 0.8431, 0.4973, 0.0144], ["N", 0.9992, 0.8344, 0.0125], ["N", 0.9932, 0.3222, 0.016], ["Ga", 0.1674, 0.6672, 0.0533], ["Ga", 0.3331, 0.9998, 0.0533], ["Ga", 0.1672, 0.1685, 0.0526], ["Ga", 0.3343, 0.5006, 0.0528], ["Ga", 0.5009, 0.8337, 0.0524], ["Ga", 0.4989, 0.3335, 0.0527], ["Ga", 0.6674, 0.6657, 0.0525], ["Ga", 0.8337, 0.9991, 0.0522], ["Ga", 0.6672, 0.1663, 0.0529], ["Ga", 0.8349, 0.5, 0.0539], ["Ga", 0.9994, 0.8338, 0.0528], ["Ga", 0.9988, 0.3315, 0.0546], ["N", 0.0, 0.5, 0.0663], ["N", 0.1667, 0.8333, 0.0663], ["N", 0.0, 0.0, 0.0663], ["N", 0.1667, 0.3333, 0.0663], ["N", 0.3333, 0.6667, 0.0663], ["N", 0.3333, 0.1667, 0.0663], ["N", 0.5, 0.5, 0.0663], ["N", 0.6667, 0.8333, 0.0663], ["N", 0.5, 0.0, 0.0663], ["N", 0.6667, 0.3333, 0.0663], ["N", 0.8333, 0.6667, 0.0663], ["N", 0.8333, 0.1667, 0.0663], ["Ga", 0.0, 0.5, 0.1064], ["Ga", 0.1667, 0.8333, 0.1064], ["Ga", 0.0, 0.0, 0.1064], ["Ga", 0.1667, 0.3333, 0.1064], ["Ga", 0.3333, 0.6667, 0.1064], ["Ga", 0.3333, 0.1667, 0.1064], ["Ga", 0.5, 0.5, 0.1064], ["Ga", 0.6667, 0.8333, 0.1064], ["Ga", 0.5, 0.0, 0.1064], ["Ga", 0.6667, 0.3333, 0.1064], ["Ga", 0.8333, 0.6667, 0.1064], ["Ga", 0.8333, 0.1667, 0.1064], ["N", 0.1667, 0.6667, 0.1195], ["N", 0.3333, 1.0, 0.1195], ["N", 0.1667, 0.1667, 0.1195], ["N", 0.3333, 0.5, 0.1195], ["N", 0.5, 0.8333, 0.1195], ["N", 0.5, 0.3333, 0.1195], ["N", 0.6667, 0.6667, 0.1195], ["N", 0.8333, 1.0, 0.1195], ["N", 0.6667, 0.1667, 0.1195], ["N", 0.8333, 0.5, 0.1195], ["N", 0.0, 0.8333, 0.1195], ["N", 1.0, 0.3333, 0.1195], ["Ga", 0.1667, 0.6667, 0.1596], ["Ga", 0.3333, 1.0, 0.1596], ["Ga", 0.1667, 0.1667, 0.1596], ["Ga", 0.3333, 0.5, 0.1596], ["Ga", 0.5, 0.8333, 0.1596], ["Ga", 0.5, 0.3333, 0.1596], ["Ga", 0.6667, 0.6667, 0.1596], ["Ga", 0.8333, 1.0, 0.1596], ["Ga", 0.6667, 0.1667, 0.1596], ["Ga", 0.8333, 0.5, 0.1596], ["Ga", 0.0, 0.8333, 0.1596], ["Ga", 1.0, 0.3333, 0.1596], ["N", 0.0, 0.5, 0.1728], ["N", 0.1667, 0.8333, 0.1728], ["N", 0.0, 0.0, 0.1728], ["N", 0.1667, 0.3333, 0.1728], ["N", 0.3333, 0.6667, 0.1728], ["N", 0.3333, 0.1667, 0.1728], ["N", 0.5, 0.5, 0.1728], ["N", 0.6667, 0.8333, 0.1728], ["N", 0.5, 0.0, 0.1728], ["N", 0.6667, 0.3333, 0.1728], ["N", 0.8333, 0.6667, 0.1728], ["N", 0.8333, 0.1667, 0.1728], ["Ga", 0.0, 0.5, 0.2129], ["Ga", 0.1667, 0.8333, 0.2129], ["Ga", 0.0, 0.0, 0.2129], ["Ga", 0.1667, 0.3333, 0.2129], ["Ga", 0.3333, 0.6667, 0.2129], ["Ga", 0.3333, 0.1667, 0.2129], ["Ga", 0.5, 0.5, 0.2129], ["Ga", 0.6667, 0.8333, 0.2129], ["Ga", 0.5, 0.0, 0.2129], ["Ga", 0.6667, 0.3333, 0.2129], ["Ga", 0.8333, 0.6667, 0.2129], ["Ga", 0.8333, 0.1667, 0.2129], ["N", 0.1667, 0.6667, 0.226], ["N", 0.3333, 1.0, 0.226], ["N", 0.1667, 0.1667, 0.226], ["N", 0.3333, 0.5, 0.226], ["N", 0.5, 0.8333, 0.226], ["N", 0.5, 0.3333, 0.226], ["N", 0.6667, 0.6667, 0.226], ["N", 0.8333, 1.0, 0.226], ["N", 0.6667, 0.1667, 0.226], ["N", 0.8333, 0.5, 0.226], ["N", 0.0, 0.8333, 0.226], ["N", 1.0, 0.3333, 0.226], ["H", 0.3333, 1.0, 0.2469], ["H", 0.1667, 0.1667, 0.2469], ["H", 0.3333, 0.5, 0.2469], ["H", 0.5, 0.8333, 0.2469], ["H", 0.6667, 0.6667, 0.2469], ["H", 0.6667, 0.1667, 0.2469], ["H", 0.8333, 0.5, 0.2469], ["H", 0.0, 0.8333, 0.2469], ["H", 1.0, 0.3333, 0.2469], ["Si", 0.6886, 0.2823, 0.9111], ["B", 0.6634, 0.1578, 0.6765], ["O", 0.1363, 0.7833, 0.8068], ["Si", 0.6354, 0.5598, 0.6302], ["O", 0.5893, 0.498, 0.8241], ["O", 0.3034, 0.8897, 0.7181], ["B", 0.3379, 0.8116, 0.7336], ["B", 0.1731, 0.9752, 0.6795], ["O", 0.9611, 0.226, 0.7178], ["O", 0.0613, 0.0507, 0.9622], ["O", 0.48, 0.1373, 0.7233], ["O", 0.2343, 0.2345, 0.7644], ["O", 0.9468, 0.3527, 0.6803], ["O", 0.4484, 0.9464, 0.6091], ["B", 0.784, 0.929, 0.8976], ["O", 0.8601, 0.1713, 0.9633], ["B", 0.338, 0.905, 0.6255], ["Si", 0.5938, 0.6628, 0.9428], ["O", 0.482, 0.0244, 0.9637], ["O", 0.5221, 0.6946, 0.9165], ["O", 0.8808, 0.5858, 0.7434], ["B", 0.1808, 0.5764, 0.9559], ["B", 0.964, 0.5784, 0.7237], ["O", 0.2121, 0.9016, 0.6162], ["O", 0.1064, 0.454, 0.9719], ["O", 0.4015, 0.4163, 0.7921], ["O", 0.5149, 0.1722, 0.7784], ["O", 0.7882, 0.4406, 0.9238], ["O", 0.7148, 0.64, 0.9276], ["O", 0.2791, 0.032, 0.8069], ["O", 0.2935, 0.6978, 0.7974], ["O", 0.8878, 0.6028, 0.9619], ["O", 0.0475, 0.5259, 0.7305], ["O", 0.0367, 0.9899, 0.612], ["B", 0.1514, 0.9137, 0.8042], ["O", 0.7996, 0.6013, 0.8779], ["B", 0.0201, 0.2482, 0.6223], ["O", 0.7794, 0.6278, 0.6125], ["O", 0.2244, 0.7043, 0.8426], ["O", 0.8152, 0.9061, 0.7976], ["B", 0.7781, 0.4744, 0.7577], ["O", 0.4187, 0.0203, 0.8744], ["B", 0.1803, 0.1131, 0.9482], ["O", 0.0388, 0.627, 0.6066], ["Si", 0.4454, 0.0865, 0.8058], ["O", 0.6745, 0.3871, 0.9667], ["O", 0.7439, 0.1489, 0.6959], ["Si", 0.0389, 0.7046, 0.9432], ["B", 0.3329, 0.0353, 0.7185], ["O", 0.6672, 0.7998, 0.9621], ["O", 0.633, 0.4322, 0.6482], ["O", 0.314, 0.6699, 0.9622], ["O", 0.6372, 0.6706, 0.6522], ["O", 0.6723, 0.8482, 0.6117], ["B", 0.153, 0.7072, 0.8651], ["O", 0.7045, 0.3508, 0.7436], ["O", 0.4958, 0.5252, 0.961], ["B", 0.885, 0.2433, 0.6991], ["B", 0.1909, 0.0221, 0.6225], ["B", 0.4494, 0.4375, 0.8182], ["O", 0.748, 0.4849, 0.7842], ["O", 0.4372, 0.4893, 0.8907], ["B", 0.9941, 0.6031, 0.6331], ["O", 0.1366, 0.8258, 0.9638], ["O", 0.5738, 0.8037, 0.789], ["Si", 0.8757, 0.1596, 0.9311], ["B", 0.1784, 0.5442, 0.7265], ["O", 0.2473, 0.0582, 0.7385], ["B", 0.3219, 0.9305, 0.8927], ["B", 0.217, 0.7278, 0.8156], ["Si", 0.8324, 0.7064, 0.9036], ["O", 0.5371, 0.2125, 0.9259], ["O", 0.9834, 0.7519, 0.9174], ["O", 0.8314, 0.8394, 0.8904], ["B", 0.8731, 0.3769, 0.6618], ["O", 0.5697, 0.8648, 0.6593], ["Si", 0.537, 0.2446, 0.7486], ["O", 0.4988, 0.5015, 0.6113], ["B", 0.8811, 0.5739, 0.8606], ["B", 0.1056, 0.2875, 0.7206], ["B", 0.8979, 0.8506, 0.8032], ["Si", 0.4164, 0.0805, 0.9418], ["B", 0.2124, 0.1584, 0.7403], ["O", 0.655, 0.2883, 0.6132], ["O", 0.425, 0.8659, 0.7558], ["O", 0.0209, 0.7064, 0.6513], ["O", 0.6916, 0.938, 0.8805], ["Si", 0.4991, 0.1838, 0.8649], ["O", 0.8278, 0.5076, 0.8363], ["O", 0.4709, 0.3472, 0.7514], ["O", 0.2937, 0.6723, 0.7269], ["O", 0.2009, 0.1756, 0.9233], ["O", 0.3104, 0.1273, 0.9598], ["Si", 0.996, 0.0262, 0.6429], ["O", 0.5181, 0.1868, 0.8321], ["O", 0.1513, 0.1932, 0.7193], ["B", 0.369, 0.3327, 0.7698], ["O", 0.8333, 0.0043, 0.9208], ["O", 0.7736, 0.2024, 0.9156], ["Si", 0.7473, 0.5499, 0.8137], ["O", 0.3537, 0.3985, 0.8391], ["O", 0.3473, 0.8601, 0.651], ["O", 0.0147, 0.6148, 0.8684], ["O", 0.5399, 0.0597, 0.6672], ["O", 0.7235, 0.287, 0.6607], ["O", 0.2218, 0.7985, 0.886], ["O", 0.2942, 0.0602, 0.6901], ["O", 0.0675, 0.8526, 0.6896], ["Si", 0.3466, 0.3561, 0.8709], ["O", 0.1369, 0.0146, 0.6528], ["Si", 0.4412, 0.827, 0.7867], ["B", 0.4873, 0.9233, 0.6595], ["O", 0.5261, 0.7031, 0.8671], ["O", 0.8365, 0.7175, 0.8129], ["B", 0.6822, 0.858, 0.8072], ["O", 0.3168, 0.9669, 0.9195], ["O", 0.1017, 0.6024, 0.9373], ["O", 0.8868, 0.1822, 0.6119], ["O", 0.4724, 0.9561, 0.807], ["O", 0.188, 0.2862, 0.8831], ["O", 0.8427, 0.9243, 0.654], ["B", 0.6604, 0.3368, 0.638], ["B", 0.4947, 0.6306, 0.8913], ["B", 0.0139, 0.7208, 0.6794], ["O", 0.1934, 0.4277, 0.7233], ["O", 0.6627, 0.8731, 0.8342], ["O", 0.036, 0.2567, 0.9201], ["O", 0.4013, 0.2464, 0.8737], ["O", 0.039, 0.9313, 0.7998], ["O", 0.2953, 0.1461, 0.6131], ["B", 0.6257, 0.8374, 0.8605], ["O", 0.1349, 0.3566, 0.6109], ["O", 0.9216, 0.4647, 0.6407], ["Si", 0.6777, 0.8279, 0.6439], ["B", 0.138, 0.2378, 0.9088], ["B", 0.7769, 0.4739, 0.9502], ["O", 0.6526, 0.2769, 0.8788], ["O", 0.9555, 0.6089, 0.6963], ["O", 0.0388, 0.1868, 0.6459]]}, "definitions": "The barrier for holes is the channel's valence edge less the insulator's, and that for electrons is the insulator's conduction edge less the channel's. By our own rule, the glass's valence edge passes over one filled level for every 20 anions, which in oxides usually puts it 0.2 to 0.7 eV under the highest, and with nitrogen can put it further. Its conduction edge passes over up to as many empty levels that are spread over fewer than ten atoms.", "run_times": ["r²SCAN and HSE06 on the channel's crystal (4 atoms): 11 s on 16 vCPUs (Intel Xeon).", "melt, quench and vibrations of the glass with PET-MAD, 6 runs (122 atoms): 3,796 to 4,009 s each on 4 vCPUs (AMD EPYC).", "r²SCAN relaxation of the glass in the DFT code, 6 runs (122 atoms): 417 to 1,192 s each on 16 vCPUs (AMD EPYC, Intel Xeon).", "levels of the glass in the DFT code, once with HSE06 and twice with dielectric-dependent PBE0, 6 runs (122 atoms): 204 to 392 s each on 16 vCPUs (AMD EPYC).", "melt and quench of the insulator on the channel with PET-MAD, 10 runs (307 atoms): 1,532 to 2,630 s each on 16 vCPUs (AMD EPYC).", "r²SCAN relaxation of the stack in the DFT code, 10 runs (397 atoms): 406 to 893 s each on 16 vCPUs (AMD EPYC, Intel Xeon)."]}